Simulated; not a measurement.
{"series": "recombinative desorption, as the cover of the other sites changes (reaction: Cl* + H* → HCl(g); crystal: Si; face: (001)-2×1; a guest atom: with one Ga atom in the nearest like top site that isn't bonded to the site; at the two atoms of one dimer (Si–Cl and Si–H))", "what_changes": "the cover of the other sites", "about": "These values are gathered from the members' own records, and the series may have further members that aren't given here. A pair of members is compared in the methods that have both. The methods disagree on it if two put it in opposite orders, each by more than any stated margin, and it's otherwise too close to tell if one is within that margin. Signs are counted likewise. A percentage is null where the mean size is within the margin. Agreement between methods doesn't show that they're right.", "quantities": [{"quantity": "the largest rise on the whole way from the reactants to the products, any desorption included, in eV", "methods_and_checks": ["Plane-wave PAW DFT on slabs in the DFT code, with no zero-point terms. A learned potential proposed the structures, r²SCAN+rVV10 converged them, and any other method is a single point on those. This sort of step missed our check against measurements. Against 6 measured barriers to the desorption of H₂ from Si, Ge and diamond, and of HCl and HBr from Ge, with zero-point terms added and the lowest of our mechanisms for each, r²SCAN+rVV10 was off by 0.33 eV on average (15% of their mean size), and too high in 4. On the same structures the error was 0.34 eV (15%) in HSE06-D3(BJ), 0.43 eV (19%) in rev-vdW-DF2, 0.49 eV (21%) in RPBE. Of 8 differences over 0.3 eV between those cases, r²SCAN+rVV10 had the right sign in 8, and was off by 0.63 eV (39%) on average. Most of the references rest on desorption peaks with an assumed prefactor, and are uncertain by about 15%. The largest misses, on diamond, are each for one mechanism. RPBE has no dispersion term, so can put a state that dispersion binds, as it does a large adsorbed molecule, far too high. The methods' agreement is therefore also counted without it."], "members": [{"member": "H", "note": "Its own record lists a doubt.", "r²SCAN+rVV10": 3.03, "HSE06-D3(BJ)": 2.99, "rev-vdW-DF2": 2.77, "RPBE": 2.51}, {"member": "none", "note": "No saddle was found. Its own record lists a doubt.", "r²SCAN+rVV10": 2.93, "HSE06-D3(BJ)": 2.88, "rev-vdW-DF2": 2.67, "RPBE": 2.34}], "agreement": {"margin": 0.03, "all methods but RPBE": {"on_each_member's_sign": {"agree": 2, "disagree": 0}, "on_each_pair's_order": {"agree": 1, "disagree": 0}}, "all methods": {"on_each_member's_sign": {"agree": 2, "disagree": 0}, "on_each_pair's_order": {"agree": 1, "disagree": 0}}, "HSE06-D3(BJ) against r²SCAN+rVV10": {"on_each_member's_sign": {"agree": 2, "disagree": 0}, "on_each_pair's_order": {"agree": 1, "disagree": 0}, "mean_difference": -0.045, "mean_absolute_difference_as_percent_of_the_mean_size": 1.5, "mean_absolute_difference_in_changes_between_members_as_percent_of_their_mean_size": 10.0}, "rev-vdW-DF2 against r²SCAN+rVV10": {"on_each_member's_sign": {"agree": 2, "disagree": 0}, "on_each_pair's_order": {"agree": 1, "disagree": 0}, "mean_difference": -0.26, "mean_absolute_difference_as_percent_of_the_mean_size": 8.7, "mean_absolute_difference_in_changes_between_members_as_percent_of_their_mean_size": 0.0}, "RPBE against r²SCAN+rVV10": {"on_each_member's_sign": {"agree": 2, "disagree": 0}, "on_each_pair's_order": {"agree": 1, "disagree": 0}, "mean_difference": -0.555, "mean_absolute_difference_as_percent_of_the_mean_size": 18.6, "mean_absolute_difference_in_changes_between_members_as_percent_of_their_mean_size": 70.0}}}, {"quantity": "the reaction energy, in eV", "methods_and_checks": ["Plane-wave PAW DFT on slabs in the DFT code, with no zero-point terms. A learned potential proposed the structures, r²SCAN+rVV10 converged them, and any other method is a single point on those. This sort of step missed our check against measurements. Against 6 measured barriers to the desorption of H₂ from Si, Ge and diamond, and of HCl and HBr from Ge, with zero-point terms added and the lowest of our mechanisms for each, r²SCAN+rVV10 was off by 0.33 eV on average (15% of their mean size), and too high in 4. On the same structures the error was 0.34 eV (15%) in HSE06-D3(BJ), 0.43 eV (19%) in rev-vdW-DF2, 0.49 eV (21%) in RPBE. Of 8 differences over 0.3 eV between those cases, r²SCAN+rVV10 had the right sign in 8, and was off by 0.63 eV (39%) on average. Most of the references rest on desorption peaks with an assumed prefactor, and are uncertain by about 15%. The largest misses, on diamond, are each for one mechanism. RPBE has no dispersion term, so can put a state that dispersion binds, as it does a large adsorbed molecule, far too high. The methods' agreement is therefore also counted without it."], "members": [{"member": "H", "note": "Its own record lists a doubt.", "r²SCAN+rVV10": 3.03, "HSE06-D3(BJ)": 2.99, "rev-vdW-DF2": 2.77, "RPBE": 2.46}, {"member": "none", "note": "Its own record lists a doubt.", "r²SCAN+rVV10": 2.93, "HSE06-D3(BJ)": 2.88, "rev-vdW-DF2": 2.67, "RPBE": 2.34}], "agreement": {"margin": 0.03, "all methods but RPBE": {"on_each_member's_sign": {"agree": 2, "disagree": 0}, "on_each_pair's_order": {"agree": 1, "disagree": 0}}, "all methods": {"on_each_member's_sign": {"agree": 2, "disagree": 0}, "on_each_pair's_order": {"agree": 1, "disagree": 0}}, "HSE06-D3(BJ) against r²SCAN+rVV10": {"on_each_member's_sign": {"agree": 2, "disagree": 0}, "on_each_pair's_order": {"agree": 1, "disagree": 0}, "mean_difference": -0.045, "mean_absolute_difference_as_percent_of_the_mean_size": 1.5, "mean_absolute_difference_in_changes_between_members_as_percent_of_their_mean_size": 10.0}, "rev-vdW-DF2 against r²SCAN+rVV10": {"on_each_member's_sign": {"agree": 2, "disagree": 0}, "on_each_pair's_order": {"agree": 1, "disagree": 0}, "mean_difference": -0.26, "mean_absolute_difference_as_percent_of_the_mean_size": 8.7, "mean_absolute_difference_in_changes_between_members_as_percent_of_their_mean_size": 0.0}, "RPBE against r²SCAN+rVV10": {"on_each_member's_sign": {"agree": 2, "disagree": 0}, "on_each_pair's_order": {"agree": 1, "disagree": 0}, "mean_difference": -0.58, "mean_absolute_difference_as_percent_of_the_mean_size": 19.5, "mean_absolute_difference_in_changes_between_members_as_percent_of_their_mean_size": 20.0}}}]}